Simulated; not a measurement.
{"formula": "In2GeS4", "space_group": "Pnma", "property": "point defect", "of": {"defect": "In on Ge's site"}, "method": {"name": "HSE06 supercell at one k-point, with the atoms held where r²SCAN left them after a search in PBEsol, and corrected for its size", "program": "VASP 6.6.1, with our DFT code for the band gap and the permittivities, and pydefect 0.10.1 for the correction"}, "notes": ["Charges from +1 to −1 were calculated, in a supercell of 84 atoms whose images lie 11.7 Å apart. There, at one mean-value k-point, away from Γ, VASP relaxed nine defect structures with PBEsol, and then, with r²SCAN, the best at each charge that the defect held. A relaxation stops, often at its first step in the second functional, once it is predicted to gain under 4 meV more in the first or 8 meV in the second, and that gain is counted. One that runs out of steps may have up to 50 meV left. The size correction (after Kumagai and Oba) uses a static permittivity of 13 to 21 by axis.", "Only the nearest neighbours are listed, so longer bonds may be left out."], "structure": {"cell": {"a": 12.707, "b": 3.891, "c": 12.839}, "sites": [["In", "4c", 0.0711, 0.25, 0.0955], ["In", "4c", 0.1247, 0.25, 0.6371], ["Ge", "4c", 0.3189, 0.25, 0.8662], ["S", "4c", 0.0889, 0.25, 0.4478], ["S", "4c", 0.265, 0.25, 0.1877], ["S", "4c", 0.3803, 0.25, 0.4741], ["S", "4c", 0.4673, 0.25, 0.7421]], "relaxed_in": "r²SCAN", "starting_structure": "a guess, made by putting other elements into another crystal's structure, and relaxing or resizing it with learned potentials"}, "values": {"host_band_gap_eV": 1.29, "stable_charges": [1, 0, -1], "transition_levels": [{"charges": "+1/0", "above_valence_band_eV": 0.57, "below_conduction_band_eV": 0.72}, {"charges": "0/-1", "above_valence_band_eV": 0.94, "below_conduction_band_eV": 0.35}]}, "ground_state": {"method": "r²SCAN", "program": "our DFT code", "energy_above_hull_meV_per_atom": 43, "magnetic_order": "none"}, "notes_on_the_results": {"notes": ["VASP then ran HSE06 on three of the defect's structures and on the perfect cell, with the atoms held. Those are the states that were stable in r²SCAN or might become so, and the hybrid hasn't tested any other charge. The valence-band top is the perfect cell's highest level, moved by r²SCAN's step from its k-point to the true top, and the gap of 1.3 eV is HSE06's by our DFT code.", "As the Fermi level rises through the gap, the defect's charge goes from +1 to 0, then −1. (+1/0) lies 0.57 eV above the valence-band top and 0.72 eV below the conduction-band bottom. (0/−1) lies 0.94 eV above the valence-band top and 0.35 eV below the conduction-band bottom.", "Counting from the valence-band top, the study from r²SCAN's energies, in the same gap, has (+1/0) at 0.61 eV; (0/−1) at 0.97 eV.", "At a charge of −1, it has 7 S at 2.88 to 3.18 Å, where Ge had 5 S at 2.47 to 3.19 Å, and lies 0.5 Å off the site. At a charge of 0, with one unpaired electron and 47% of the atoms' spin on one In, it has 7 S at 2.67 to 3.22 Å, where Ge had 5 S at 2.47 to 3.19 Å, and lies 0.3 Å off the site. At a charge of +1, it has 6 S at 2.57 to 3.13 Å, where Ge had 4 S at 2.47 to 3.19 Å, and lies 0.3 Å off the site.", "The remaining notes are on the crystal's structure and ground state.", "At its size, the gap in r²SCAN is typically 20 to 40% too narrow, by our tests, and can be under half the real one."], "on_the_method": {"known_error": "This sort of defect wasn't checked systematically, but donors' levels deeper than 0.1 eV were 0.3 eV from measured ones on average, and anion vacancies' 0.5 eV."}}, "run_times": {"this_property": ["Our DFT code, r²SCAN single point (28 atoms, 20 k-points): 21 s on 4 vCPUs (AMD EPYC).", "Our DFT code, HSE06 single point (28 atoms, 24 k-points): 3.4 min on 32 vCPUs (AMD EPYC).", "Our DFT code, r²SCAN single point with band energies (28 atoms, 32 k-points, bands at 4 k-points): 24 s on 4 vCPUs (AMD EPYC).", "Our DFT code, r²SCAN DFPT Γ-point phonons, permittivity and Born charges with their ground state (28 atoms, 40 k-points, 176-point k-mesh for the density and further k-points of its own for the field's response): 5.3 min on 16 vCPUs (AMD EPYC).", "pydefect, finite-size charge corrections, 10 runs: 2 to 4 s each on 4 vCPUs (Intel Xeon), summing to 28 s.", "Its runs, timed or not, include those on the perfect crystal, and the semilocal search for the defect's structures."]}}